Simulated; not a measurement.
{"formula": "RbH3P2O6", "space_group": "P-1", "property": "infrared spectrum", "method": {"name": "r²SCAN, from the harmonic vibrations at Γ and the Born charges", "program": "dft", "known_error": "In our tests of r²SCAN on 200 measured infrared and Raman lines of 41 crystals, half of the frequencies were within 1.6% and nine in ten within 7%, soft ones worst, but no intensity was compared with a measurement."}, "notes": ["By symmetry, the optical modes are 36Ag, seen in Raman spectra alone; and 33Au, seen in infrared spectra alone.", "Only a few kinds of bond are examined in naming a mode's motion, so it may also stretch others.", "The lines are at their harmonic, transverse frequencies. Stability away from Γ wasn't calculated. Intensities are areas, averaged over directions and for a mole of the formula as it's written. A relative one has the largest as 100, and is null where symmetry forbids the line. Only the main shares of the kinetic energy are given.", "The remaining notes are on the crystal's structure and ground state.", "The gap in r²SCAN is typically 20 to 30% too narrow, by our tests."], "caution": "Some of these results are doubtful; see the notes after them.", "values": {"infrared_active_lines": 33, "strongest_line_cm-1": 1822, "its_intensity_km_per_mol": 5375, "total_intensity_km_per_mol": 21574, "highest_polar_longitudinal_frequency_cm-1": 2946, "lines": [{"frequency_cm-1": 48, "symmetry": "Ag", "relative_intensity": null, "raman_active": true, "kinetic_energy": "Rb 91%"}, {"frequency_cm-1": 59, "symmetry": "Au", "relative_intensity": 0, "raman_active": false, "kinetic_energy": "Rb 64%, O 22%"}, {"frequency_cm-1": 61, "symmetry": "Ag", "relative_intensity": null, "raman_active": true, "kinetic_energy": "Rb 88%"}, {"frequency_cm-1": 66, "symmetry": "Ag", "relative_intensity": null, "raman_active": true, "kinetic_energy": "O 48%, Rb 40%"}, {"frequency_cm-1": 69, "symmetry": "Au", "relative_intensity": 0, "raman_active": false, "kinetic_energy": "Rb 56%, O 27%, P 16%"}, {"frequency_cm-1": 75, "symmetry": "Ag", "relative_intensity": null, "raman_active": true, "kinetic_energy": "O 60%, Rb 24%, P 15%"}, {"frequency_cm-1": 78, "symmetry": "Au", "relative_intensity": 0, "raman_active": false, "kinetic_energy": "Rb 39%, O 36%, P 24%"}, {"frequency_cm-1": 81, "symmetry": "Ag", "relative_intensity": null, "raman_active": true, "kinetic_energy": "Rb 50%, O 39%"}, {"frequency_cm-1": 88, "symmetry": "Au", "relative_intensity": 0, "raman_active": false, "kinetic_energy": "O 42%, Rb 29%, P 28%"}, {"frequency_cm-1": 100, "symmetry": "Ag", "relative_intensity": null, "raman_active": true, "kinetic_energy": "O 86%"}, {"frequency_cm-1": 109, "symmetry": "Au", "relative_intensity": 0, "raman_active": false, "kinetic_energy": "O 87%"}, {"frequency_cm-1": 140, "symmetry": "Au", "relative_intensity": 0, "raman_active": false, "kinetic_energy": "O 81%, P 16%", "motion": "turns HPO₃ groups"}, {"frequency_cm-1": 148, "symmetry": "Au", "relative_intensity": 0, "raman_active": false, "kinetic_energy": "O 78%, P 18%", "motion": "turns H₂PO₃ groups"}, {"frequency_cm-1": 151, "symmetry": "Ag", "relative_intensity": null, "raman_active": true, "kinetic_energy": "O 83%"}, {"frequency_cm-1": 163, "symmetry": "Au", "relative_intensity": 0, "raman_active": false, "kinetic_energy": "O 93%", "motion": "turns HPO₃ groups"}, {"frequency_cm-1": 164, "symmetry": "Ag", "relative_intensity": null, "raman_active": true, "kinetic_energy": "O 81%, P 17%"}, {"frequency_cm-1": 172, "symmetry": "Au", "relative_intensity": 0, "raman_active": false, "kinetic_energy": "O 92%"}, {"frequency_cm-1": 217, "symmetry": "Au", "relative_intensity": 3, "raman_active": false, "kinetic_energy": "O 80%, P 17%"}, {"frequency_cm-1": 238, "symmetry": "Ag", "relative_intensity": null, "raman_active": true, "kinetic_energy": "O 85%"}, {"frequency_cm-1": 239, "symmetry": "Au", "relative_intensity": 2, "raman_active": false, "kinetic_energy": "O 73%, P 26%"}, {"frequency_cm-1": 258, "symmetry": "Ag", "relative_intensity": null, "raman_active": true, "kinetic_energy": "O 82%, P 16%", "motion": "shifts HPO₃ groups"}, {"frequency_cm-1": 266, "symmetry": "Ag", "relative_intensity": null, "raman_active": true, "kinetic_energy": "O 83%"}, {"frequency_cm-1": 281, "symmetry": "Ag", "relative_intensity": null, "raman_active": true, "kinetic_energy": "O 86%"}, {"frequency_cm-1": 291, "symmetry": "Ag", "relative_intensity": null, "raman_active": true, "kinetic_energy": "O 84%"}, {"frequency_cm-1": 294, "symmetry": "Au", "relative_intensity": 8, "raman_active": false, "kinetic_energy": "O 86%"}, {"frequency_cm-1": 334, "symmetry": "Ag", "relative_intensity": null, "raman_active": true, "kinetic_energy": "O 89%"}, {"frequency_cm-1": 363, "symmetry": "Ag", "relative_intensity": null, "raman_active": true, "kinetic_energy": "O 75%, P 23%"}, {"frequency_cm-1": 375, "symmetry": "Au", "relative_intensity": 7, "raman_active": false, "kinetic_energy": "O 75%, P 20%", "motion": "bends H₂PO₃ groups"}, {"frequency_cm-1": 407, "symmetry": "Au", "relative_intensity": 1, "raman_active": false, "kinetic_energy": "O 76%, P 17%", "motion": "bends H₂PO₃ groups"}, {"frequency_cm-1": 411, "symmetry": "Ag", "relative_intensity": null, "raman_active": true, "kinetic_energy": "O 61%, P 35%", "motion": "bends H₂PO₃ groups"}, {"frequency_cm-1": 430, "symmetry": "Au", "relative_intensity": 9, "raman_active": false, "kinetic_energy": "O 56%, P 41%", "motion": "bends HPO₃ groups"}, {"frequency_cm-1": 452, "symmetry": "Ag", "relative_intensity": null, "raman_active": true, "kinetic_energy": "O 71%, P 24%"}, {"frequency_cm-1": 477, "symmetry": "Au", "relative_intensity": 5, "raman_active": false, "kinetic_energy": "O 84%", "motion": "bends HPO₃ groups"}, {"frequency_cm-1": 487, "symmetry": "Au", "relative_intensity": 2, "raman_active": false, "kinetic_energy": "O 68%, P 28%"}, {"frequency_cm-1": 513, "symmetry": "Ag", "relative_intensity": null, "raman_active": true, "kinetic_energy": "O 77%, P 20%"}, {"frequency_cm-1": 516, "symmetry": "Au", "relative_intensity": 4, "raman_active": false, "kinetic_energy": "O 64%, P 33%", "motion": "bends HPO₃ groups"}, {"frequency_cm-1": 526, "symmetry": "Ag", "relative_intensity": null, "raman_active": true, "kinetic_energy": "O 78%, P 15%", "motion": "bends HPO₃ groups"}, {"frequency_cm-1": 636, "symmetry": "Ag", "relative_intensity": null, "raman_active": true, "kinetic_energy": "P 53%, O 45%", "motion": "bends HPO₃ groups"}, {"frequency_cm-1": 645, "symmetry": "Ag", "relative_intensity": null, "raman_active": true, "kinetic_energy": "P 53%, O 45%", "motion": "bends H₂PO₃ groups"}, {"frequency_cm-1": 870, "symmetry": "Au", "relative_intensity": 1, "raman_active": false, "kinetic_energy": "H 92%", "motion": "bends HPO₃ groups"}, {"frequency_cm-1": 873, "symmetry": "Au", "relative_intensity": 6, "raman_active": false, "kinetic_energy": "O 83%", "motion": "stretches P–O"}, {"frequency_cm-1": 884, "symmetry": "Ag", "relative_intensity": null, "raman_active": true, "kinetic_energy": "H 90%", "motion": "bends HPO₃ groups"}, {"frequency_cm-1": 920, "symmetry": "Au", "relative_intensity": 2, "raman_active": false, "kinetic_energy": "O 84%", "motion": "stretches P–O symmetrically"}, {"frequency_cm-1": 938, "symmetry": "Ag", "relative_intensity": null, "raman_active": true, "kinetic_energy": "O 57%, P 36%", "motion": "stretches P–O"}, {"frequency_cm-1": 983, "symmetry": "Ag", "relative_intensity": null, "raman_active": true, "kinetic_energy": "O 66%, P 33%", "motion": "stretches P–O"}, {"frequency_cm-1": 990, "symmetry": "Au", "relative_intensity": 30, "raman_active": false, "kinetic_energy": "O 62%, P 34%", "motion": "stretches P–O"}, {"frequency_cm-1": 1002, "symmetry": "Ag", "relative_intensity": null, "raman_active": true, "kinetic_energy": "O 64%, P 33%", "motion": "stretches P–O"}, {"frequency_cm-1": 1016, "symmetry": "Au", "relative_intensity": 20, "raman_active": false, "kinetic_energy": "O 55%, P 30%", "motion": "stretches P–O"}, {"frequency_cm-1": 1045, "symmetry": "Ag", "relative_intensity": null, "raman_active": true, "kinetic_energy": "O 53%, P 25%, H 22%", "motion": "stretches P–O symmetrically"}, {"frequency_cm-1": 1074, "symmetry": "Ag", "relative_intensity": null, "raman_active": true, "kinetic_energy": "H 66%, O 19%, P 16%", "motion": "bends H₂PO₃ groups"}, {"frequency_cm-1": 1079, "symmetry": "Au", "relative_intensity": 6, "raman_active": false, "kinetic_energy": "H 86%", "motion": "bends H₂PO₃ groups"}, {"frequency_cm-1": 1081, "symmetry": "Au", "relative_intensity": 4, "raman_active": false, "kinetic_energy": "H 82%", "motion": "bends H₂PO₃ groups"}, {"frequency_cm-1": 1094, "symmetry": "Ag", "relative_intensity": null, "raman_active": true, "kinetic_energy": "H 85%", "motion": "bends H₂PO₃ groups"}, {"frequency_cm-1": 1127, "symmetry": "Ag", "relative_intensity": null, "raman_active": true, "kinetic_energy": "O 47%, P 32%, H 21%", "motion": "stretches P–O antisymmetrically"}, {"frequency_cm-1": 1128, "symmetry": "Au", "relative_intensity": 11, "raman_active": false, "kinetic_energy": "O 52%, P 38%", "motion": "stretches P–O antisymmetrically"}, {"frequency_cm-1": 1169, "symmetry": "Ag", "relative_intensity": null, "raman_active": true, "kinetic_energy": "O 58%, P 39%", "motion": "stretches P–O"}, {"frequency_cm-1": 1172, "symmetry": "Au", "relative_intensity": 6, "raman_active": false, "kinetic_energy": "O 56%, P 39%", "motion": "stretches P–O"}, {"frequency_cm-1": 1284, "symmetry": "Au", "relative_intensity": 7, "raman_active": false, "kinetic_energy": "H 91%", "motion": "bends HPO₃ groups"}, {"frequency_cm-1": 1287, "symmetry": "Ag", "relative_intensity": null, "raman_active": true, "kinetic_energy": "H 92%", "motion": "bends HPO₃ groups"}, {"frequency_cm-1": 1309, "symmetry": "Au", "relative_intensity": 3, "raman_active": false, "kinetic_energy": "H 94%", "motion": "bends H₂PO₃ groups"}, {"frequency_cm-1": 1311, "symmetry": "Ag", "relative_intensity": null, "raman_active": true, "kinetic_energy": "H 94%", "motion": "bends H₂PO₃ groups"}, {"frequency_cm-1": 1357, "symmetry": "Au", "relative_intensity": 4, "raman_active": false, "kinetic_energy": "H 94%", "motion": "bends H₂PO₃ groups"}, {"frequency_cm-1": 1360, "symmetry": "Ag", "relative_intensity": null, "raman_active": true, "kinetic_energy": "H 94%", "motion": "bends H₂PO₃ groups"}, {"frequency_cm-1": 1822, "symmetry": "Au", "relative_intensity": 100, "raman_active": false, "kinetic_energy": "H 83%", "motion": "stretches O–H"}, {"frequency_cm-1": 1848, "symmetry": "Ag", "relative_intensity": null, "raman_active": true, "kinetic_energy": "H 84%", "motion": "stretches O–H"}, {"frequency_cm-1": 2199, "symmetry": "Au", "relative_intensity": 86, "raman_active": false, "kinetic_energy": "H 90%", "motion": "stretches O–H"}, {"frequency_cm-1": 2260, "symmetry": "Ag", "relative_intensity": null, "raman_active": true, "kinetic_energy": "H 91%", "motion": "stretches O–H"}, {"frequency_cm-1": 2858, "symmetry": "Au", "relative_intensity": 67, "raman_active": false, "kinetic_energy": "H 93%", "motion": "stretches O–H"}, {"frequency_cm-1": 2890, "symmetry": "Ag", "relative_intensity": null, "raman_active": true, "kinetic_energy": "H 93%", "motion": "stretches O–H"}]}, "structure": {"cell": {"a": 7.286, "b": 7.375, "c": 7.625, "alpha": 89.74, "beta": 64.16, "gamma": 62.88}, "sites": [["Rb", "2i", 0.0365, 0.3159, 0.2742], ["H", "2i", 0.1001, 0.8056, 0.2789], ["H", "2i", 0.3427, 0.2298, 0.8391], ["H", "2i", 0.4518, 0.7066, 0.6674], ["P", "2i", 0.3337, 0.0333, 0.63], ["P", "2i", 0.4657, 0.5672, 0.1461], ["O", "2i", 0.1326, 0.205, 0.6125], ["O", "2i", 0.2566, 0.8011, 0.2109], ["O", "2i", 0.3159, 0.4305, 0.8844], ["O", "2i", 0.3261, 0.8268, 0.6334], ["O", "2i", 0.3502, 0.0856, 0.8185], ["O", "2i", 0.3835, 0.447, 0.2943]], "relaxed_in": "r²SCAN", "starting_structure": "a calculated one from the Materials Project"}, "ground_state": {"method": "r²SCAN", "program": "dft", "energy_above_hull_meV_per_atom": 42, "magnetic_order": "none"}, "notes_on_the_results": {"notes": ["The second strongest line, at 2199 cm⁻¹, is 86% as strong as the strongest, so a small error could make them change places.", "The Born charges, as means over directions and each element's atoms, are 1.28 for Rb, 0.95 for H, 2.66 for P and −1.57 for O. A line's dipole needn't follow from the mean Born charges, since their principal values run from 0.20 to 2.60 for H and from −2.74 to −0.80 for O.", "A proton lies in a short hydrogen bond, which harmonic vibrations describe poorly."]}, "run_times": {"this_property": ["r²SCAN DFPT Γ-point phonons, permittivity and Born charges with their ground state (24 atoms, 36 k-points, further k-points of its own for the field's response): 47 s on 16 vCPUs (AMD EPYC)."]}}